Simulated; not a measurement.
{"formula": "CdBeS2", "space_group": "Pna2_1", "property": "band gap", "method": {"name": "HSE06, without phonons or spin–orbit coupling, but for the values that name the coupling", "program": "dft", "known_error": "In our tests on 150 semiconductors to which it gave 1 to 4 eV, HSE06 missed the measured gap by 0.3 eV on average, and was up to about 1 eV too narrow in ionic ones."}, "structure": {"cell": {"a": 6.443, "b": 7.657, "c": 6.196}, "sites": [["Cd", "4a", 0.0892, 0.1223, 0], ["Be", "4a", 0.0707, 0.6257, 0.0008], ["S", "4a", 0.0502, 0.596, 0.6592], ["S", "4a", 0.1111, 0.1543, 0.5927]], "relaxed_in": "r²SCAN", "starting_structure": "a calculated one from the Alexandria database"}, "values": {"band_gap_eV": 3.6, "gap_type": "direct", "valence_top_at": "Γ", "conduction_bottom_at": "Γ", "least_direct_gap_eV": 3.6, "band_gap_with_spin_orbit_eV": 3.59}, "ground_state": {"method": "r²SCAN", "program": "dft", "energy_above_hull_meV_per_atom": 31, "band_gap_eV": 3.04, "magnetic_order": "none"}, "notes_on_the_results": {"notes": ["The gap with spin–orbit coupling is HSE06's, less the 0.01 eV that the coupling takes from the gap in r²SCAN on this structure."]}, "run_times": {"this_property": ["HSE06 single point with band energies (16 atoms, 3×3×3 k-mesh, bands at 3 k-points): 24 s on 16 vCPUs (AMD EPYC).", "r²SCAN+SOC single point with band energies (16 atoms, 36 k-points, with a search for the band edges over many further k-points): 60 s on 16 vCPUs (AMD EPYC).", "Together these used 22 vCPU-minutes.", "Of these, the runs added for a study of the band edges with spin–orbit coupling (methods run: r²SCAN+SOC) used 16 vCPU-minutes.", "A calculation may also rest on runs that weren't added for it."]}}